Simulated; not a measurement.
{"formula": "Ta2O5", "space_group": "C2", "property": "refractive index and optical absorption", "method": {"name": "r²SCAN by independent particles, moved to HSE06's gap, without excitons, local fields, phonons or spin–orbit coupling", "program": "dft", "known_error": "In our tests on 54 crystals with direct gaps over 1.2 eV, it missed the refractive index measured below the gap by 3% on average, while Abbe numbers were about a quarter too high, and absorption near the edge was often only half the measured."}, "notes": ["The onsets share the error of HSE06's gap. In our tests on 25 oxides of early transition metals to which it gave 2 to 4 eV, HSE06 missed the measured gap, mostly an edge of absorption, by 0.4 eV on average, and was usually too wide.", "Coordinates of k are in the reciprocal axes of the conventional cell.", "The remaining notes are on the crystal's structure and ground state.", "The gap in r²SCAN is typically 20 to 30% too narrow, by our tests."], "caution": "The crystal's structure or ground state is in some doubt; see the notes after the results.", "structure": {"cell": {"a": 6.028, "b": 5.129, "c": 5.768, "beta": 118.21}, "sites": [["Ta", "4c", 0.1906, 0, 0.7938], ["O", "2a", 0, 0.7608, 0], ["O", "4c", 0.0751, 0.3295, 0.8522], ["O", "4c", 0.1751, 0.9763, 0.4597]], "relaxed_in": "r²SCAN", "starting_structure": "a calculated one from the Materials Project"}, "values": {"refractive_index_at_long_wavelengths": 2.28, "electronic_permittivity": 5.19, "refractive_index_at_589_nm": 2.34, "refractive_index_at_589_nm_by_polarisation": {"along b": 2.2, "at 15° from a": 2.34, "at 43° from c": 2.48}, "birefringence_at_long_wavelengths": 0.266, "birefringence_at_589_nm": 0.288, "abbe_number": 28, "onset_of_direct_absorption_at_1_per_μm_eV": 4.43, "onset_above_band_gap_eV": 0.53, "onset_of_direct_absorption_at_10_per_μm_eV": 4.52, "direct_absorption_at_589_nm_per_μm": 0, "efficiency_of_an_ideal_solar_cell_0.5_μm_thick_by_direct_absorption_percent": 0.0}, "measured": ["Measured on Ta2O5 (phase not stated): electronic permittivity 4.84 (refractive index squared).", "Measured on Ta2O5 (phase not stated): electronic permittivity 4.84 (from refractive index squared).", "Measured on Ta2O5 (phase not stated): refractive index 2.24 (single crystal, at 514.5 nm).", "Measured on Ta2O5 (phase not stated): refractive index 2.27 (at 488 nm).", "Measured on Ta2O5 (phase not stated): refractive index 2.28 (at 400 nm)."], "ground_state": {"method": "r²SCAN", "program": "dft", "energy_above_hull_meV_per_atom": 413, "magnetic_order": "none"}, "notes_on_the_results": {"notes": ["Every transition is moved up by 1.03 eV, which makes the least direct gap 4.43 eV, as in HSE06. The band gap in HSE06 is 3.89 eV, and without phonons nothing is absorbed between the two.", "The transition across r²SCAN's least direct gap, at a point near k = (0, 0.56, 0), is weak: its Kane energy 2|p|²/m is 0.77 eV, as a mean over polarisations. The first transition at that point whose mean Kane energy is 1 eV or more lies 2.90 eV higher. But absorption is strong just above that gap, so the transition across the least direct gap doesn't describe the edge.", "Some polarisation reaches 1 per μm at 4.43 eV, and at 4.52 eV all of them do, a spread of 0.09 eV. The first polarisation lies at 6° from a and the last along b, 90° apart.", "Up to 11 eV, the mean ε₂, smoothed, has peaks of 6.6 at 7.1 eV and 7.9 at 8.2 eV.", "The remaining notes are on the crystal's structure and ground state.", "The crystal lies 413 meV per atom above another structure of this formula, one built by analogy with a form of Nb₂O₅, in space group C2/c."]}, "run_times": {"this_property": ["HSE06 single point with band energies (7 atoms, 147 k-points, bands at 5 k-points): 19 s on 16 vCPUs (AMD EPYC).", "r²SCAN single point with independent-particle optics, 2 runs (7 atoms, 243 k-points): 12 s (1 k-point for the optics, 21 empty bands) and 92 s (29 empty bands) on 4 vCPUs (AMD EPYC).", "Together these used 12 vCPU-minutes."]}}